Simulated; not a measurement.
{"material": "NbGa₃ on AlN(000-1)", "family": "contacts to nitride semiconductors", "design": {"semiconductor": "AlN", "face": "(000-1)", "contact": "NbGa3"}, "name": "NbGa₃ on AlN(000-1)", "semiconductor": "AlN", "semiconductor_face": "(000-1)", "contact": "NbGa3", "contact_structure": "relaxed from COD 8107412", "contact_space_group": "I4/mmm", "spin": "none, so any magnetic order is left out", "terminating_element": null, "segregated_element": null, "method": "Periodic cells of alternating semiconductor and contact, each with two interfaces and its own orientation of the contact, which takes the strain. The learned potential PET-MAD chose each cell's endings and arrangement. Our DFT code then relaxed all but the semiconductor's middle in r²SCAN (PAW, 480 eV). A barrier joins r²SCAN's Fermi level to the bulk's HSE06 band edges through the electrostatic potential in that middle, with spin–orbit coupling in the valence edge. It is the named face's, and the interface energy is the mean of that face's and the opposite one's. The interface energy is against the bulk semiconductor and the strained contact, whose strain energy is the learned potential's, at the chemical potentials given, which are in the middle of any range that is left free, and against the pure element for any added atoms. That with no reservoir has each cell at the potentials that favour it least, of those that the two crystals allow. A relaxation has settled once its forces are under 0.12 eV/Å and the next step promises under 0.03 eV, or once they are under 0.35 eV/Å and two steps have gained under 0.03 eV.", "check_against_measurements": {"summary": "This method failed its comparison with measurements on such contacts. Against published electron barriers of 13 contacts on GaN and AlN, it was 1.16 eV off (root mean square), though studies of n-type and p-type layers differ by more than that among themselves. Within one study, the difference between two contacts was 1.00 eV off, which is worse than the 0.42 eV of predicting none. AlGaN₂, BN, most compounds and interface energies are unchecked. That comparison came before the search was made to favour stoichiometric faces, and a rerun of most of its cases was still worse than predicting none. The calculated gaps of GaN and AlN are 3.15 and 5.61 eV, against a measured 3.43 (Liu et al., MRS Proceedings) and 6.02 (Physical Review B 82, 075208, 2010). So these values are this method's, and aren't known to be a real contact's.", "properties": {}}, "notes": ["on this polar face the barrier is rough, as the potential's slope in the semiconductor's middle is followed in a straight line to the face", "every interface is clean and at 0 K; the search lets the outer 3 to 4 Å of each crystal mix, which for a reactive metal can take up most or all of the contact, as that may be only 11 Å thick", "the search is short and can miss the lowest arrangement, and the barriers have no image lowering or band bending", "the k-mesh is shifted to leave out the zone's centre, so states at a band's very edge aren't sampled; a negative barrier means that the Fermi level lies in the band, and its size is rough", "VASP supplied the band edges' small steps from the k-mesh to the true extrema, and the spin–orbit shift", "in choosing the cells, any more or less N than a stoichiometric face has was priced at whichever end of the semiconductor's range of chemical potentials favours it least", "the search could add or remove outer atoms, so the element that meets the contact needn't be the one that usually ends this face"], "electron_barrier_eV": 2.18, "hole_barrier_eV": 3.43, "hse06_band_gap_eV": 5.61, "interface_energy_J_per_m2": 1.86, "interface_energy_with_no_reservoir_J_per_m2": 2.01, "values_are": "means over the cells", "cells_without_a_result": 0, "barrier_standard_error_eV": 0.19, "barrier_standard_error_is": "from the 0.27 eV by which such a contact's cells usually scatter", "chemical_potentials_against_the_elements_eV": {"Al": -1.63, "N": -1.63, "Nb": -0.69, "Ga": -0.23}, "cells": [{"contact_face": "(001)", "contact_strains_percent": [0.4, -3.4], "area_angstrom2": 41.8, "formula": "Al45Ga32N45Nb9", "electron_barrier_eV": 2.02, "hole_barrier_eV": 3.58, "interface_energy_J_per_m2": 1.79, "rough_electron_barrier_at_the_opposite_face_eV": 2.69, "k_mesh": [6, 4, 1], "largest_force_eV_per_angstrom": 0.059, "relaxation_settled": true, "thickest_mixed_layer_angstrom": 0.0, "contact_atoms": 41, "contact_atoms_over_3.6_angstrom_from_the_semiconductors": 30, "structure_from_the_learned_potential": {"lattice_angstrom": [[4.659, 2.69, 0.0], [-6.212, 5.38, 0.0], [-2.441, 2.045, 38.133]], "species": ["Ga", "Ga", "Ga", "Nb", "Nb", "Nb", "Ga", "Ga", "Ga", "Ga", "Ga", "Ga", "Al", "Al", "Al", "Al", "Al", "N", "N", "N", "N", "N", "Al", "Al", "Al", "Al", "Al", "N", "N", "N", "N", "N", "Al", "Al", "Al", "Al", "Al", "N", "N", "N", "N", "N", "Al", "Al", "Al", "Al", "Al", "N", "N", "N", "N", "N", "Al", "Al", "Al", "Al", "Al", "N", "N", "N", "N", "N", "Al", "Al", "Al", "Al", "Al", "N", "N", "N", "N", "N", "Al", "Al", "Al", "Al", "Al", "N", "N", "N", "N", "N", "Al", "Al", "Al", "Al", "Al", "N", "N", "N", "N", "N", "Al", "Al", "Al", "Al", "Al", "N", "N", "N", "N", "N", "Ga", "Ga", "Ga", "Ga", "Ga", "Nb", "Nb", "Nb", "Ga", "Ga", "Ga", "Ga", "Ga", "Ga", "Ga", "Ga", "Ga", "Nb", "Nb", "Nb", "Ga", "Ga", "Ga", "Ga", "Ga", "Ga", "Ga", "Ga", "Ga"], "cartesian_positions_angstrom": [[-2.479, 7.385, -14.911], [0.11, 2.902, -14.885], [-3.516, 3.796, -14.882], [-4.801, 6.044, -15.095], [2.436, 4.243, -15.077], [-1.197, 5.139, -15.075], [1.9, 2.45, -12.862], [-3.007, 5.581, -12.859], [-0.398, 1.088, -12.85], [-0.665, 6.951, -12.846], [-1.676, 3.334, -12.848], [0.634, 4.72, -12.843], [-1.545, 8.072, -10.249], [0.027, 5.38, -10.247], [1.56, 2.688, -10.249], [-1.545, 2.711, -10.255], [-3.1, 5.38, -10.244], [3.107, 3.596, -9.674], [-1.543, 6.273, -9.67], [-4.656, 6.274, -9.667], [0.011, 3.582, -9.659], [-3.101, 3.596, -9.654], [3.105, 3.589, -7.743], [-1.551, 6.275, -7.74], [1.553, 0.896, -7.739], [0.001, 3.585, -7.739], [-3.106, 3.587, -7.737], [4.657, 2.689, -7.184], [1.555, 2.689, -7.181], [-3.105, 5.381, -7.179], [-1.552, 2.689, -7.179], [0.0, 5.378, -7.179], [-3.105, 5.38, -5.262], [-1.552, 2.689, -5.262], [0.001, 5.379, -5.261], [0.001, -0.0, -5.263], [1.554, 2.69, -5.263], [1.553, 0.896, -4.69], [-3.106, 3.586, -4.69], [-1.553, 6.276, -4.69], [3.106, 3.585, -4.69], [0.0, 3.585, -4.69], [1.553, 0.897, -2.781], [-3.106, 3.586, -2.781], [-1.553, 6.276, -2.781], [3.106, 3.586, -2.781], [0.0, 3.586, -2.781], [-3.106, 5.38, -2.193], [-1.553, 2.69, -2.193], [0.0, 5.38, -2.193], [0.0, 0.0, -2.193], [1.553, 2.69, -2.193], [-3.106, 5.38, -0.294], [-1.553, 2.69, -0.294], [0.0, 5.38, -0.294], [0.0, 0.0, -0.294], [1.553, 2.69, -0.294], [1.553, 0.897, 0.294], [-3.106, 3.586, 0.294], [-1.553, 6.276, 0.294], [3.106, 3.586, 0.294], [0.0, 3.586, 0.294], [1.553, 0.897, 2.193], [-3.106, 3.586, 2.193], [-1.553, 6.276, 2.193], [3.106, 3.586, 2.193], [0.0, 3.586, 2.193], [-3.106, 5.38, 2.781], [-1.553, 2.69, 2.781], [0.0, 5.38, 2.781], [0.0, 0.0, 2.781], [1.553, 2.69, 2.781], [-3.106, 5.381, 4.672], [-1.55, 2.689, 4.673], [0.001, 5.378, 4.671], [0.0, 0.001, 4.672], [1.553, 2.69, 4.67], [1.552, 0.899, 5.286], [-3.104, 3.585, 5.278], [-1.552, 6.277, 5.278], [3.103, 3.584, 5.285], [0.003, 3.585, 5.287], [-1.554, 6.28, 7.157], [-3.103, 3.584, 7.156], [1.551, 0.9, 7.169], [3.099, 3.582, 7.167], [0.004, 3.585, 7.171], [-3.105, 5.376, 7.774], [-0.004, 0.004, 7.784], [-0.001, 5.386, 7.779], [-1.548, 2.684, 7.783], [1.551, 2.687, 7.825], [-3.092, 5.362, 9.641], [4.653, 2.694, 9.653], [-1.543, 2.681, 9.649], [-0.002, 5.405, 9.647], [1.552, 2.685, 9.714], [-3.085, 3.568, 10.259], [-1.574, 6.292, 10.26], [-4.652, 6.236, 10.284], [-0.012, 3.622, 10.28], [3.111, 3.589, 10.306], [-1.7, 6.47, 12.223], [-2.992, 3.398, 12.221], [-0.277, 3.889, 12.185], [-4.436, 5.952, 12.205], [3.12, 3.599, 12.263], [-0.002, 6.29, 14.28], [2.704, 1.84, 14.318], [-1.154, 2.669, 14.323], [1.216, 3.955, 14.238], [0.334, 0.551, 14.295], [-2.329, 4.943, 14.396], [-2.879, 3.132, 16.512], [0.775, 2.261, 16.489], [-1.793, 6.76, 16.515], [-0.532, 4.488, 16.496], [3.099, 3.601, 16.515], [-4.135, 5.404, 16.5], [0.267, 0.469, 18.684], [-2.334, 4.947, 18.685], [1.278, 4.043, 18.681], [-0.003, 6.29, 18.736], [-1.047, 2.699, 18.723], [2.594, 1.814, 18.734], [-4.15, 5.395, 20.904], [-0.523, 4.498, 20.898], [3.104, 3.604, 20.895], [-1.82, 6.738, 20.903], [-2.85, 3.156, 20.895], [0.772, 2.257, 20.899]]}, "structure_relaxed_in_r2scan": {"lattice_angstrom": [[4.659, 2.69, 0.0], [-6.212, 5.38, 0.0], [-2.46, 2.013, 38.158]], "species": ["Ga", "Ga", "Ga", "Nb", "Nb", "Nb", "Ga", "Ga", "Ga", "Ga", "Ga", "Ga", "Al", "Al", "Al", "Al", "Al", "N", "N", "N", "N", "N", "Al", "Al", "Al", "Al", "Al", "N", "N", "N", "N", "N", "Al", "Al", "Al", "Al", "Al", "N", "N", "N", "N", "N", "Al", "Al", "Al", "Al", "Al", "N", "N", "N", "N", "N", "Al", "Al", "Al", "Al", "Al", "N", "N", "N", "N", "N", "Al", "Al", "Al", "Al", "Al", "N", "N", "N", "N", "N", "Al", "Al", "Al", "Al", "Al", "N", "N", "N", "N", "N", "Al", "Al", "Al", "Al", "Al", "N", "N", "N", "N", "N", "Al", "Al", "Al", "Al", "Al", "N", "N", "N", "N", "N", "Ga", "Ga", "Ga", "Ga", "Ga", "Nb", "Nb", "Nb", "Ga", "Ga", "Ga", "Ga", "Ga", "Ga", "Ga", "Ga", "Ga", "Nb", "Nb", "Nb", "Ga", "Ga", "Ga", "Ga", "Ga", "Ga", "Ga", "Ga", "Ga"], "cartesian_positions_angstrom": [[-2.452, 7.412, -14.904], [0.112, 2.923, -14.885], [-3.514, 3.81, -14.868], [-4.784, 6.067, -15.091], [2.443, 4.261, -15.088], [-1.187, 5.16, -15.089], [1.93, 2.498, -12.833], [-2.97, 5.61, -12.839], [-0.364, 1.123, -12.83], [-0.64, 6.986, -12.794], [-1.677, 3.341, -12.805], [0.613, 4.74, -12.804], [-1.538, 8.076, -10.29], [0.022, 5.378, -10.28], [1.559, 2.685, -10.275], [-1.55, 2.711, -10.272], [-3.106, 5.377, -10.272], [3.11, 3.594, -9.678], [-1.549, 6.274, -9.675], [-4.656, 6.274, -9.66], [0.009, 3.58, -9.657], [-3.108, 3.593, -9.65], [3.105, 3.587, -7.768], [-1.553, 6.274, -7.767], [1.552, 0.894, -7.762], [0.001, 3.583, -7.76], [-3.109, 3.587, -7.757], [4.656, 2.688, -7.174], [1.555, 2.687, -7.17], [-3.106, 5.38, -7.167], [-1.554, 2.688, -7.17], [-0.003, 5.377, -7.169], [-3.106, 5.38, -5.27], [-1.554, 2.688, -5.271], [-0.002, 5.378, -5.271], [-0.001, -0.001, -5.273], [1.554, 2.689, -5.272], [1.552, 0.896, -4.68], [-3.107, 3.586, -4.679], [-1.553, 6.276, -4.678], [3.106, 3.585, -4.679], [-0.0, 3.585, -4.679], [1.553, 0.897, -2.781], [-3.106, 3.586, -2.781], [-1.553, 6.276, -2.781], [3.106, 3.586, -2.781], [0.0, 3.586, -2.781], [-3.106, 5.38, -2.193], [-1.553, 2.69, -2.193], [0.0, 5.38, -2.193], [0.0, 0.0, -2.193], [1.553, 2.69, -2.193], [-3.106, 5.38, -0.294], [-1.553, 2.69, -0.294], [0.0, 5.38, -0.294], [0.0, 0.0, -0.294], [1.553, 2.69, -0.294], [1.553, 0.897, 0.294], [-3.106, 3.586, 0.294], [-1.553, 6.276, 0.294], [3.106, 3.586, 0.294], [0.0, 3.586, 0.294], [1.553, 0.897, 2.193], [-3.106, 3.586, 2.193], [-1.553, 6.276, 2.193], [3.106, 3.586, 2.193], [0.0, 3.586, 2.193], [-3.106, 5.38, 2.781], [-1.553, 2.69, 2.781], [0.0, 5.38, 2.781], [0.0, 0.0, 2.781], [1.553, 2.69, 2.781], [-3.106, 5.382, 4.681], [-1.551, 2.689, 4.68], [0.002, 5.379, 4.68], [-0.001, 0.004, 4.68], [1.553, 2.69, 4.675], [1.552, 0.902, 5.275], [-3.102, 3.586, 5.267], [-1.551, 6.28, 5.267], [3.101, 3.585, 5.276], [0.004, 3.584, 5.275], [-1.553, 6.285, 7.164], [-3.099, 3.583, 7.164], [1.552, 0.907, 7.176], [3.099, 3.584, 7.176], [0.01, 3.583, 7.174], [-3.106, 5.378, 7.742], [-0.002, 0.013, 7.757], [-0.002, 5.382, 7.74], [-1.541, 2.685, 7.759], [1.553, 2.691, 7.817], [-3.093, 5.364, 9.631], [4.658, 2.702, 9.656], [-1.536, 2.682, 9.655], [-0.003, 5.399, 9.632], [1.549, 2.687, 9.749], [-3.09, 3.553, 10.176], [-1.565, 6.305, 10.177], [-4.648, 6.237, 10.266], [-0.014, 3.629, 10.272], [3.117, 3.593, 10.288], [-1.717, 6.359, 12.174], [-2.994, 3.526, 12.17], [-0.425, 3.984, 12.184], [-4.29, 5.879, 12.19], [3.14, 3.595, 12.262], [-0.014, 6.268, 14.214], [2.668, 1.827, 14.327], [-1.139, 2.662, 14.324], [1.226, 3.963, 14.091], [0.314, 0.52, 14.142], [-2.347, 4.932, 14.477], [-2.877, 3.114, 16.508], [0.766, 2.247, 16.47], [-1.811, 6.75, 16.512], [-0.512, 4.474, 16.515], [3.091, 3.59, 16.493], [-4.17, 5.392, 16.521], [0.251, 0.447, 18.685], [-2.342, 4.934, 18.682], [1.278, 4.042, 18.684], [-0.012, 6.279, 18.742], [-1.046, 2.688, 18.716], [2.574, 1.801, 18.719], [-4.153, 5.385, 20.908], [-0.53, 4.486, 20.909], [3.096, 3.59, 20.901], [-1.824, 6.729, 20.914], [-2.859, 3.142, 20.91], [0.766, 2.246, 20.916]]}}, {"contact_face": "(110)", "contact_strains_percent": [6.9, 0.4], "area_angstrom2": 25.1, "formula": "Al27Ga16N27Nb5", "electron_barrier_eV": 2.33, "hole_barrier_eV": 3.28, "interface_energy_J_per_m2": 1.93, "rough_electron_barrier_at_the_opposite_face_eV": 2.32, "k_mesh": [6, 6, 1], "largest_force_eV_per_angstrom": 0.109, "relaxation_settled": true, "thickest_mixed_layer_angstrom": 0.0, "contact_atoms": 21, "contact_atoms_over_3.6_angstrom_from_the_semiconductors": 14, "structure_from_the_learned_potential": {"lattice_angstrom": [[4.659, 2.69, 0.0], [-4.659, 2.69, 0.0], [3.367, 0.308, 36.862]], "species": ["Nb", "Ga", "Ga", "Ga", "Ga", "Nb", "Al", "Al", "Al", "N", "N", "N", "Al", "Al", "Al", "N", "N", "N", "Al", "Al", "Al", "N", "N", "N", "Al", "Al", "Al", "N", "N", "N", "Al", "Al", "Al", "N", "N", "N", "Al", "Al", "Al", "N", "N", "N", "Al", "Al", "Al", "N", "N", "N", "Al", "Al", "Al", "N", "N", "N", "Al", "Al", "Al", "N", "N", "N", "Ga", "Ga", "Ga", "Ga", "Nb", "Ga", "Ga", "Ga", "Nb", "Ga", "Ga", "Ga", "Nb", "Ga", "Ga"], "cartesian_positions_angstrom": [[-2.574, 1.482, -14.963], [4.397, 2.85, -14.779], [0.881, 2.285, -12.978], [-1.533, 3.486, -12.937], [-3.832, 2.217, -12.594], [-1.486, 0.868, -12.455], [1.518, 2.674, -10.262], [-1.556, 2.728, -10.254], [-4.622, 2.669, -10.168], [-1.558, 0.899, -9.751], [1.565, 0.909, -9.632], [-0.002, 3.571, -9.631], [-1.557, 0.899, -7.752], [1.56, 0.902, -7.722], [-0.0, 3.578, -7.722], [-0.007, 0.004, -7.192], [-1.553, 2.678, -7.177], [1.563, 2.696, -7.175], [-1.552, 2.686, -5.257], [-0.002, 0.002, -5.264], [1.557, 2.692, -5.256], [1.552, 0.895, -4.696], [-1.551, 0.895, -4.688], [0.0, 3.587, -4.696], [1.553, 0.897, -2.781], [-1.553, 0.897, -2.781], [0.0, 3.586, -2.781], [-1.553, 2.69, -2.193], [0.0, 0.0, -2.193], [1.553, 2.69, -2.193], [-1.553, 2.69, -0.294], [0.0, 0.0, -0.294], [1.553, 2.69, -0.294], [1.553, 0.897, 0.294], [-1.553, 0.897, 0.294], [0.0, 3.586, 0.294], [1.553, 0.897, 2.193], [-1.553, 0.897, 2.193], [0.0, 3.586, 2.193], [-1.553, 2.69, 2.781], [0.0, 0.0, 2.781], [1.553, 2.69, 2.781], [-1.552, 2.691, 4.675], [0.002, 0.0, 4.676], [1.553, 2.69, 4.672], [1.554, 0.899, 5.283], [-1.554, 0.895, 5.274], [0.001, 3.585, 5.281], [3.099, 3.585, 7.158], [0.005, 3.584, 7.17], [1.555, 0.902, 7.173], [4.652, 2.694, 7.764], [-1.55, 2.684, 7.777], [1.557, 2.693, 7.805], [-0.013, 0.012, 9.635], [-1.545, 2.676, 9.651], [1.566, 2.697, 9.702], [-3.104, 3.574, 10.229], [-0.005, 3.596, 10.245], [-1.547, 0.9, 10.327], [-3.167, 3.22, 12.132], [-0.143, 3.913, 12.162], [-1.33, 0.973, 12.364], [0.979, 2.197, 14.015], [-1.558, 3.146, 14.191], [3.17, 3.194, 15.336], [0.786, 4.566, 15.39], [-1.547, 3.189, 16.803], [0.757, 1.807, 16.703], [0.77, 4.497, 18.08], [3.094, 3.156, 18.076], [0.766, 1.818, 19.294], [-1.569, 3.156, 19.41], [3.108, 3.156, 20.844], [0.768, 4.483, 20.841]]}, "structure_relaxed_in_r2scan": {"lattice_angstrom": [[4.659, 2.69, 0.0], [-4.659, 2.69, 0.0], [3.222, 0.185, 36.932]], "species": ["Nb", "Ga", "Ga", "Ga", "Ga", "Nb", "Al", "Al", "Al", "N", "N", "N", "Al", "Al", "Al", "N", "N", "N", "Al", "Al", "Al", "N", "N", "N", "Al", "Al", "Al", "N", "N", "N", "Al", "Al", "Al", "N", "N", "N", "Al", "Al", "Al", "N", "N", "N", "Al", "Al", "Al", "N", "N", "N", "Al", "Al", "Al", "N", "N", "N", "Al", "Al", "Al", "N", "N", "N", "Ga", "Ga", "Ga", "Ga", "Nb", "Ga", "Ga", "Ga", "Nb", "Ga", "Ga", "Ga", "Nb", "Ga", "Ga"], "cartesian_positions_angstrom": [[-2.534, 1.428, -15.108], [4.432, 2.812, -14.935], [0.9, 2.231, -13.015], [-1.501, 3.46, -13.121], [-3.794, 2.18, -12.668], [-1.45, 0.832, -12.626], [1.545, 2.688, -10.297], [-1.555, 2.689, -10.309], [-4.645, 2.681, -10.233], [-1.555, 0.894, -9.669], [1.564, 0.902, -9.661], [-0.006, 3.573, -9.66], [-1.555, 0.896, -7.758], [1.561, 0.898, -7.765], [-0.001, 3.577, -7.764], [0.002, -0.002, -7.179], [-1.553, 2.686, -7.166], [1.554, 2.688, -7.168], [-1.553, 2.688, -5.269], [0.001, -0.002, -5.275], [1.553, 2.689, -5.27], [1.553, 0.895, -4.681], [-1.552, 0.894, -4.681], [0.0, 3.586, -4.681], [1.553, 0.897, -2.781], [-1.553, 0.897, -2.781], [0.0, 3.586, -2.781], [-1.553, 2.69, -2.193], [0.0, 0.0, -2.193], [1.553, 2.69, -2.193], [-1.553, 2.69, -0.294], [0.0, 0.0, -0.294], [1.553, 2.69, -0.294], [1.553, 0.897, 0.294], [-1.553, 0.897, 0.294], [0.0, 3.586, 0.294], [1.553, 0.897, 2.193], [-1.553, 0.897, 2.193], [0.0, 3.586, 2.193], [-1.553, 2.69, 2.781], [0.0, 0.0, 2.781], [1.553, 2.69, 2.781], [-1.555, 2.691, 4.681], [-0.001, -0.0, 4.681], [1.551, 2.688, 4.677], [1.551, 0.898, 5.271], [-1.557, 0.897, 5.263], [0.001, 3.585, 5.268], [3.097, 3.584, 7.158], [0.002, 3.584, 7.167], [1.55, 0.902, 7.173], [4.649, 2.692, 7.741], [-1.553, 2.685, 7.746], [1.552, 2.693, 7.772], [-0.018, 0.008, 9.632], [-1.548, 2.68, 9.639], [1.555, 2.698, 9.69], [-3.105, 3.576, 10.185], [-0.009, 3.594, 10.217], [-1.557, 0.904, 10.266], [-3.163, 3.179, 12.097], [-0.234, 3.941, 12.162], [-1.276, 0.977, 12.307], [0.965, 2.142, 13.938], [-1.592, 3.0, 14.133], [3.11, 3.072, 15.248], [0.712, 4.45, 15.276], [-1.567, 3.08, 16.727], [0.728, 1.676, 16.602], [0.719, 4.355, 17.996], [3.019, 3.0, 18.003], [0.674, 1.703, 19.216], [-1.682, 3.014, 19.329], [3.008, 2.999, 20.77], [0.661, 4.32, 20.782]]}}], "notes_on_the_results": {"notes": ["the search could add or remove atoms at the chemical potentials given, as if from a reservoir, and the interface energy includes what that gained; had the two crystals been their only source, with pure elements left over, the same cells would give 2.01 J/m², or less if those elements reacted in turn"]}, "run_times": ["structure search with the learned potential PET-MAD, 2 runs (75 to 131 atoms): 352 to 430 s each on 16 vCPUs (AMD EPYC, Intel Xeon).", "r²SCAN relaxation in our DFT code, 2 runs (75 to 131 atoms): 182 to 193 s each on 16 vCPUs (AMD EPYC).", "r²SCAN single point in our DFT code (131 atoms): 303 s on 16 vCPUs (AMD EPYC).", "r²SCAN single point in our DFT code (75 atoms): 57 s on 16 vCPUs (AMD EPYC)."]}